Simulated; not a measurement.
{"property": "adsorption energy", "adsorbate": "O2", "adsorbate_name": "oxygen", "adsorbate_formula": "O2", "surface": "bare TiN(111), ending in Ti", "series": ["Adsorption of light diatomic gases on bare TiN(111), ending in Ti, changing the molecule", "Adsorption of oxidants on bare TiN(111), ending in Ti, changing the oxidant", "Adsorption of O2 on the bare close-packed faces of TiN, TaN and WC, changing the compound", "Adsorption of O2 on TiN(111), changing how the surface is ended"], "definition": "The energy of the slab with one adsorbate, less those of the relaxed clean slab and the free adsorbate, so that a negative one means binding. It has no zero-point, thermal or spin–orbit term.", "method": "Plane-wave PAW DFT, with a dipole correction and Gaussian smearing of 0.2 eV, extrapolated to none. r²SCAN+rVV10 relaxed the slabs at a cutoff of 570 eV with a shifted 2×2 mesh, and their energies are single points with a shifted 3×3 mesh. rev-vdW-DF2, vdW-DF2 and RPBE each relaxed the lowest structure and its references again, with no search of its own (so a looser form may be lower in it) and with the slab scaled to its own lattice, at 510 eV (570 for vdW-DF2). The free adsorbate is in a box, at Γ with 0.01 eV of smearing. The DFT code's cutoffs are the middle of a smooth edge, and its single points have its search for lower electronic states. Its runs with the adsorbate are spin-polarised, with a free moment.", "slab": "The slab was cut from the bulk crystal, with 7 atomic layers, of which 4 are Ti. The lowest 3 are held at the bulk's places. A held layer of O covers its back. Its cell has 48 Ti, 36 N and 12 O, and one adsorbate on one side, which is 1.08 per nm².", "search": "The learned potential PET-MAD with D3 and another learned potential proposed poses from 208 starts and 24 further moves. DFT took a few steps in 6 trials, and went on to relax 2. The search was for the whole molecule, and didn't look for its reactions, whose products may lie much lower. Starts were put in contact, so a barrier may lie between the gas and a structure here.", "known_errors": "Against 5 measured energies of small molecules on RuO₂, IrO₂ and TiN, r²SCAN+rVV10 failed our check. It missed them by 0.47 eV on average (41% of their mean), mostly binding too strongly. The other methods' errors in the energies were 31% in rev-vdW-DF2, 17% in vdW-DF2 and 36% in RPBE. None of those adsorbates split or took the slab's atoms. Against the RPA on its own structures, on Cu, Ru, Mo and TiN, r²SCAN+rVV10 bound molecules more strongly by 0.42 eV on average (44%, in 38 cases), and atoms and radicals by 0.45 eV (12%, in 17). rev-vdW-DF2 did so by 21% and 13%. In 70 random cases, two searches that were at least as thorough as this one differed by over 0.05 eV in five (by up to 1.2 eV, or about 50%), and in a sixth only one of them found a minimum with the molecule whole. So a lower structure is missed in a few per cent or more. In 25 cases, 1.3 to 2 times the area moved the energy by 0.02 eV on average (1%), and 0.19 at most. On ten metallic faces two more held layers moved CO's and O's energies by 0.06 eV on average (2%), and by 0.13 at most.", "notes": ["This slab's lowest state is magnetic in r²SCAN+rVV10, and more weakly so in RPBE, which wasn't checked against a measurement.", "That magnetism lowers the clean slab by 0.7 eV in r²SCAN+rVV10, which is probably much exaggerated."], "doubts": ["Some of these results are doubtful; see the notes after them."], "outcome": "No start stayed whole when DFT relaxed it, even one that began with no bond to the surface, so there is no value for the whole adsorbate. The rest is for the lowest product of those starts or of the same at other sites, which needn't be the lowest that there is.", "energy_of_that_product_eV": {"r²SCAN+rVV10": -11.58, "rev-vdW-DF2": -11.37, "vdW-DF2": -11.69, "RPBE": -10.24}, "agreement": "The 4 functionals agree on the sign. They span 1.45 eV, or 13% of r²SCAN+rVV10's value.", "in_r²SCAN+rVV10": {"geometry": {"about": "A bond here is a distance within 0.4 Å of the sum of two covalent radii, or 0.3 Å with H.", "binding": "It is split into 2 × O (bonded to the surface's Ti). Within the adsorbate 1 O–O bond opened.", "bonds_to_the_surface": {"adsorbate O to surface Ti (which had 3 N among its neighbours)": {"ang": [1.94, 1.94, 1.96, 1.97, 1.98, 1.99], "bond_index_ICOBI": [0.65, 0.64, 0.61, 0.6, 0.57, 0.55]}}, "height_of_its_lowest_O_over_the_outermost_Ti_ang": 1.1, "largest_move_in_the_slab_but_for_H_ang": {"Ti": 0.14}, "shortest_distance_to_its_periodic_images_ang": 7.89}, "rVV10's_term_within_the_whole_eV": -0.16, "bader_charges_e": {"net_on_the_adsorbate's_atoms": -2.53, "at_its_closest_bonds_before_and_after": {"adsorbate O": [0.0, -1.26], "surface Ti (which had 3 N among its neighbours)": [1.04, 1.34]}}, "dipole_of_the_free_adsorbate_debye": 0.0, "work_function_clean_and_covered_eV": [4.57, 4.58], "d_band_centre_of_the_clean_site_from_the_fermi_level_eV": {"Ti": 1.07}, "moments_muB": {"free_adsorbate": 2.0, "clean_slab": 9.29, "slab_with_the_adsorbate": 5.03, "of_which_on_the_adsorbate_by_hirshfeld": 0.04, "sum_of_the_slab's_atoms'_sizes_clean_and_covered": [11.3, 6.2]}, "structure": {"about": "In Å, from the slab's nearest atom, with z along the outward normal.", "cell_ang": [[10.347, 0.0, 0.0], [-5.174, 8.961, 0.0], [0.0, 0.0, 25.0]], "adsorbate": ["O 1.62 3.00 1.06", "O 1.62 0.00 1.06"], "nearest_atoms_of_the_slab": ["Ti 0.00 0.00 0.00", "Ti 0.00 3.01 0.00", "Ti 2.50 -1.41 0.02", "Ti 2.50 4.42 0.01", "Ti 2.49 1.51 0.08", "N 0.80 -1.50 -1.18", "N 0.80 4.49 -1.18", "N 0.80 1.50 -1.19", "N 3.38 0.01 -1.18", "N 3.39 2.99 -1.18", "Ti 1.67 0.00 -2.40", "Ti 1.67 3.00 -2.40", "Ti -0.09 -3.01 -0.09", "Ti -0.10 6.02 -0.09", "Ti 5.11 0.02 -0.09", "Ti 5.11 2.98 -0.09"]}}, "as_the_other_functionals_relaxed_it": {"rev-vdW-DF2": {"lattice_longer_by_percent": 0.1, "bond_from_its_O_to_Ti_ang": 1.95}, "vdW-DF2": {"lattice_longer_by_percent": 2.5, "bond_from_its_O_to_Ti_ang": 1.99}, "RPBE": {"lattice_longer_by_percent": 1.2, "bond_from_its_O_to_Ti_ang": 1.97}}, "orbital_levels_from_the_vacuum_eV": {"about": "An empty level within 1.2 eV of the vacuum is left out.", "r²SCAN+rVV10": {"free_adsorbate": {"highest_filled": -7.38, "lowest_empty": -3.94}}}, "notes_on_the_results": {"doubts": ["In RPBE, the DFT code gave the warning unconfirmed_state for the slab with the adsorbate.", "In rev-vdW-DF2, vdW-DF2 and RPBE the slab's magnetism differs much with and without the adsorbate, so that value may include a change of magnetic state."]}, "runs_below": "They are those on the slab with its adsorbate, and any that ran out of memory. The references' had like inputs, and are left out with their warnings. The first steps were stopped after six on purpose, which the DFT code can call a failure.", "run_times": ["relaxations with a learned potential, and not DFT (98 atoms): 18 s on one shared H100.", "search for poses with the learned potential PET-MAD-S 1.6.0 and D3 (98 atoms): 572 s on 16 vCPUs (AMD EPYC).", "r²SCAN+rVV10 first steps from several poses in the DFT code, 2 runs (98 atoms): 850 to 1,483 s each on 8 vCPUs (AMD EPYC).", "r²SCAN+rVV10 relaxation, 2 runs (98 atoms): 386 to 888 s each on 8 vCPUs (AMD EPYC).", "r²SCAN+rVV10 single point (98 atoms): 2,836 s on 16 vCPUs (Intel Xeon).", "rev-vdW-DF2 relaxation (98 atoms): 274 s on 8 vCPUs (AMD EPYC).", "rev-vdW-DF2 single point (98 atoms): 117 s on 8 vCPUs (Intel Xeon).", "vdW-DF2 relaxation (98 atoms): 683 s on 8 vCPUs (Intel Xeon).", "vdW-DF2 single point (98 atoms): 194 s on 8 vCPUs (Intel Xeon).", "RPBE relaxation (98 atoms): 203 s on 8 vCPUs (AMD EPYC).", "RPBE single point (98 atoms): 3,291 s on 16 vCPUs (Intel Xeon)."]}